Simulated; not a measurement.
{"formula": "LaOF", "space_group": "P4/nmm", "property": "Bader charges", "method": {"name": "r²SCAN, with Bader's analysis of the density", "program": "our DFT code", "known_error": "In our tests on over 100 crystals, our DFT code's and VASP's mean charges of an element differed by 0.01 e in the median, and by about 0.3 e at most, in perchlorates, where our DFT code's match a calculation with all the electrons."}, "notes": ["A Bader charge is not an oxidation state: in a salt it's usually smaller, and in an alloy it also counts how the atoms share the space.", "Our own script averages the atoms' charges, and gives any maximum of the density on a bond between two like atoms of a non-metal or metalloid to those atoms.", "The remaining notes are on the crystal's structure and ground state.", "The gap in r²SCAN is typically 20 to 30% too narrow, by our tests."], "values": {"mean_charges_e": {"La": 2.2, "O": -1.36, "F": -0.84}, "mean_basin_volumes_Å3": {"La": 18.6, "O": 14.9, "F": 14.9}}, "structure": {"origin_choice": 2, "cell": {"a": 4.077, "c": 5.826}, "sites": [["La", "2c", 0.25, 0.25, 0.2156], ["O", "2a", 0.75, 0.25, 0], ["F", "2b", 0.75, 0.25, 0.5]], "relaxed_in": "r²SCAN", "starting_structure": "a calculated one from the Open Quantum Materials Database"}, "ground_state": {"method": "r²SCAN", "program": "our DFT code", "energy_above_hull_meV_per_atom": 0, "magnetic_order": "none"}, "notes_on_the_results": {"notes": ["The remaining notes are on the crystal's structure and ground state.", "The crystal's relaxation began in space group P2_1/m with 6 atoms in the primitive cell, and ended within 0.03 Å of the higher symmetry of space group P4/nmm."]}, "run_times": {"this_property": ["Our DFT code, r²SCAN single point with Bader charges (6 atoms, 392 k-points): 14 s on 4 vCPUs (Intel Xeon)."]}}